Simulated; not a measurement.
{"formula": "Cr", "space_group": "Im-3m", "property": "relaxed structure and ground state", "method": {"name": "r²SCAN+rVV10", "program": "dft", "in_general": "The crystal is relaxed with density functional theory in a plane-wave PAW code, using r²SCAN+rVV10, with spin. That is r²SCAN, a meta-GGA functional, with the nonlocal rVV10 term for dispersion forces. DFT starts from a learned potential's guess (PET-MAD or PET-OMat) where that lies near the starting structure, and from the starting structure too where the guess goes far. A few collinear magnetic orders are tried wherever a moment survives, and the relaxation keeps the starting symmetry unless such an order lowers it. All this is at 0 K, for perfectly ordered crystals, without zero-point energy, spin–orbit coupling or a Hubbard U.", "caveats": ["In our tests, without rVV10, r²SCAN made most magnetic metals' net moments too large, a few by over half. A weak moment can be several times too large, and even a large one may not be real."]}, "notes": ["In our tests, without rVV10, r²SCAN made most magnetic metals' net moments too large, a few by over half. A weak moment can be several times too large, and even a large one may not be real."], "structure": {"cell": {"a": 2.945}, "sites": [["Cr", "2a", 0, 0, 0]], "relaxed_in": "r²SCAN+rVV10", "starting_structure": "a measured one from the Crystallography Open Database", "before_relaxation": {"space_group": "Im-3m", "cell": {"a": 2.884}, "sites": [["Cr", "2a", 0, 0, 0]]}}, "values": {"volume_Å3_per_atom": 12.78, "density_g_per_cm3": 6.76, "formation_energy_eV_per_atom": 0.0, "cohesive_energy_eV_per_atom": 3.75, "band_gap_eV": 0.0, "magnetic_order": "antiferromagnetic", "net_spin_moment_μB_per_formula_unit": 0.0, "largest_atomic_spin_moment_μB": 2.44}, "measured": ["Measured at an unlisted temperature: a = 2.884 Å (National Bureau of Standards (U.S.), Circular 539, 5, 1955; COD 5000220). The relaxed volume is 6.5% larger."], "notes_on_the_results": {"notes": ["Relaxed Cr: space group Im-3m, 1 atom in the primitive cell, 12.78 Å³ per atom, 6.76 g/cm³", "Neighbours: Cr has 14 Cr (8 at 2.55 and 6 at 2.95 Å).", "Formation energy: 0.000 eV per atom, from antiferromagnetic bcc Cr (space group Im-3m).", "Magnetism: antiferromagnetic, with no net moment. Spins are opposed in all of the Cr–Cr pairs at 2.55 Å and in none at 2.95 Å. The spins form alternating (100) layers, 1.5 Å apart. The moments within atomic spheres, whose radii are about 0.4 of each atom's shortest bond and so grow with it, are Cr ±2.44 μB.", "This is the lowest state found from 13 collinear starts. On one structure close to the final one, rougher runs with fewer k-points give the states these energies in meV per Cr, by the share of Cr–Cr pairs that are opposed: this order (all at 2.55 Å), −384; no moments, 0. With each relaxed and with the full k-points, this state lies 238 meV per Cr below the state without moments.", "Band gap (r²SCAN+rVV10): none, as the valence and conduction bands overlap, by at least 0.60 eV. The density of states at the Fermi level, averaged over about 0.1 eV, is 0.12 per eV per atom."]}, "run_times": {"this_calculation": ["r²SCAN+rVV10 single point, 17 runs: from 1 s (1 atom, 17×17×17 k-mesh, light settings) to 19 s (4 atoms, 2,000 k-points, spin-polarised, light settings) on 4 vCPUs, summing to 95 s.", "r²SCAN+rVV10 relaxation, 4 runs: from 5 s (1 atom, 20×20×20 k-mesh, 4 steps) to 15 s (2 atoms, 4,000 k-points, spin-polarised, 6 steps) on 4 vCPUs, summing to 32 s.", "r²SCAN+rVV10 relaxation (2 atoms, 8,788 k-points, spin-polarised, 5 steps): 9 s on 16 vCPUs (AMD EPYC).", "r²SCAN+rVV10 single point with band energies, 3 runs (2 atoms, 8,788 k-points, spin-polarised): from 8 s (bands at 8 k-points) to 22 s (bands at 891 k-points) on 4 vCPUs, summing to 47 s.", "Together these used 14 vCPU-minutes."]}}